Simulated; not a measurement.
{"formula": "LaPdGa2Si", "space_group": "Imm2", "property": "relaxed structure and formation energy", "method": {"name": "r²SCAN", "program": "dft", "known_error": "On alloys and other crystals with few anions or none in our tests, it missed measured formation enthalpies by 0.05 eV per atom and volumes by 1.5% on average. Its competing phases and elements may have used any of our builds. Put on one zero, their energies agreed within 0.13 meV per atom in nine of ten, but about one magnetic run in fifty ended in another state."}, "notes": ["A learned potential took the relaxation's first steps, and DFT finished it. No distortion of lower symmetry was looked for, except any that an order of spins or orbitals brings, so the crystal may be unstable against one.", "The hull is built from a list of measured and predicted phases of these elements, in the same method. Most of those were relaxed by a learned potential and then loosely by DFT, which in a few left the potential's cell as it was.", "In our tests the cohesive energies of 22 transition metals missed by 0.4 eV per atom on average, and a compound carries its elements' errors in proportion.", "The states at the Fermi level are averaged over about 0.1 eV.", "A label such as Ga1 counts that element's sites, in the structure's order.", "Our list of phases has no other structure of this formula, so none was compared."], "values": {"formation_energy_eV_per_atom": -0.777, "energy_above_hull_meV_per_atom": 16, "cohesive_energy_eV_per_atom": 4.45, "band_gap_eV": 0.0, "states_at_fermi_level_per_eV_per_atom": 0.24, "unenhanced_sommerfeld_coefficient_mJ_per_K2_per_mol_of_atoms": 0.58, "density_g_per_cm3": 7.22, "volume_Å3_per_atom": 18.99, "magnetic_order": "none", "dimensions_of_bonding": 3, "is_polar": true, "nearest_neighbours_Å": {"Ga–Si": 2.48, "Pd–Si": 2.49, "La–Ga": 3.24}, "neighbours": {"La": "8 Ga (4 at 3.24, 2 at 3.38 and 2 at 3.40 Å), 4 Si at 3.24 Å and 4 Pd (2 at 3.31 and 2 at 3.48 Å)", "Pd": "2 Si at 2.49 Å, 6 Ga (2 at 2.60 and 4 at 2.99 Å) and 4 La (2 at 3.31 and 2 at 3.48 Å)", "Ga1": "1 Si at 2.48 Å, 2 Ga at 2.54 Å, 2 Pd at 2.60 Å and 4 La at 3.24 Å", "Ga2": "2 Si at 2.54 Å, 2 Ga at 2.54 Å, 4 Pd at 2.99 Å and 4 La (2 at 3.38 and 2 at 3.40 Å)", "Si": "3 Ga (1 at 2.48 and 2 at 2.54 Å), 2 Pd at 2.49 Å and 4 La at 3.24 Å"}, "lowest_mixture_of_other_formulas": [{"formula": "La2PdGa7", "space_group": "P4mm", "share_of_atoms": 0.4, "formation_energy_eV_per_atom": -0.704, "structure_is_by_analogy": true}, {"formula": "La2Pd3Si5", "space_group": "Ibam", "share_of_atoms": 0.4, "formation_energy_eV_per_atom": -0.872, "structure_is_by_analogy": true}, {"formula": "LaPdGa3", "space_group": "Cmcm", "share_of_atoms": 0.2, "formation_energy_eV_per_atom": -0.816, "structure_is_by_analogy": true}], "energy_above_that_mixture_meV_per_atom": 16}, "structure": {"cell": {"a": 4.222, "b": 4.243, "c": 10.6}, "sites": [["La", "2a", 0, 0, 0], ["Pd", "2b", 0, 0.5, 0.2597], ["Ga", "2a", 0, 0, 0.6167], ["Ga", "2b", 0, 0.5, 0.7492], ["Si", "2a", 0, 0, 0.3827]], "relaxed_in": "r²SCAN", "before_relaxation": {"source": "a calculated one from the Alexandria database", "space_group": "Imm2", "cell": {"a": 4.246, "b": 4.256, "c": 10.651}, "sites": [["La", "2a", 0, 0, 0], ["Pd", "2b", 0, 0.5, 0.2606], ["Ga", "2a", 0, 0, 0.6166], ["Ga", "2b", 0, 0.5, 0.7505], ["Si", "2a", 0, 0, 0.3839]]}}, "notes_on_the_results": {"notes": ["The formation energy is relative to double hcp La, fcc Pd (ferromagnetic in r²SCAN, unlike the real metal; the moments lower that metal by about 10 meV per Pd atom), α-Ga and diamond Si.", "No lower state came from starting with parallel spins."]}, "run_times": {"relaxation_and_ground_state": ["The learned potential PET-MAD, first guess at the structure, which DFT may not use (5 atoms): 16 s on 4 vCPUs (AMD EPYC).", "r²SCAN single point, 5 runs (5 atoms): from 8 s (432 k-points, light settings) to 16 s (960 k-points) on 4 vCPUs (AMD EPYC), summing to 60 s.", "r²SCAN relaxation (5 atoms, 432 k-points, 5 steps): 20 s on 4 vCPUs (AMD EPYC).", "r²SCAN relaxation (5 atoms, 960 k-points, 4 steps): 11 s on 16 vCPUs (AMD EPYC).", "r²SCAN single point with band energies (5 atoms, 480 k-points, bands at 363 k-points): 24 s on 4 vCPUs (AMD EPYC).", "Together these used 11 vCPU-minutes."]}}